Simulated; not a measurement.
{"formula": "K2LiCuH4", "space_group": "Fddd", "property": "phonon spectrum", "method": {"name": "harmonic phonons by finite displacements in r²SCAN", "program": "Our DFT code for the forces and phonopy 4.13 for the interpolation, with our own scripts for the force constants and sums", "known_error": "In our tests of r²SCAN, 11 of 136 crystals with a measured structure had an imaginary mode, and in 7 crystals whose lowest mode was at 20i to 73i cm⁻¹, VASP's lay within 9 cm⁻¹ of it."}, "notes": ["The force constants are from frozen waves at 5 distinct wavevectors, on a superlattice that is at least 9 Å across.", "The LO–TO splitting is from Born charges and ε∞ found by perturbation theory in our DFT code with r²SCAN.", "The zone's boundary is listed only where a wave doubles the cell.", "The dispersion's lines are in the reciprocal axes of the conventional cell, and run from Γ up to the wave that doubles the primitive cell. A point with * is interpolated, which is least sure for the lowest branches, and can make a real mode imaginary. At ζ = 0 the longitudinal modes have their shift for that direction. On a superlattice under 10 Å across, a low mode with * can be off by half or more, as one was in our test of HfVGe.", "A negative frequency is an imaginary one.", "Wavevectors q are in the reciprocal axes of the conventional cell. After ≡ comes the shortest equivalent one.", "The remaining notes are on the crystal's structure and ground state.", "The gap in r²SCAN is typically 20 to 30% too narrow, by our tests."], "caution": "Some of these results are doubtful; see the notes after them.", "values": {"has_imaginary_modes": true, "most_imaginary_frequency_cm-1": -32, "most_imaginary_at": "Γ", "highest_frequency_cm-1": 1389, "optical_frequencies_at_gamma_cm-1": [-32, 48, 49, 58, 69, 73, 78, 88, 92, 114, 118, 120, 120, 127, 129, 191, 209, 279, 280, 284, 287, 486, 496, 513, 524, 524, 543, 601, 614, 858, 858, 874, 878, 897, 904, 928, 932, 1274, 1276, 1288, 1299, 1325, 1328, 1372, 1380], "frequencies_at_zone_boundary_cm-1": {"q = (0, 0, 1)": [-23, -23, 33, 33, 54, 54, 55, 55, 70, 70, 106, 106, 114, 114, 126, 126, 131, 131, 199, 199, 281, 281, 286, 286, 492, 492, 524, 524, 549, 549, 608, 608, 857, 857, 888, 888, 899, 899, 930, 930, 1282, 1282, 1303, 1303, 1326, 1326, 1377, 1377], "q = (1/2, 1/2, 1/2)": [42, 47, 54, 62, 67, 71, 75, 78, 87, 92, 108, 108, 114, 118, 122, 124, 186, 187, 253, 259, 266, 267, 348, 363, 462, 463, 469, 472, 528, 529, 565, 570, 873, 882, 884, 888, 899, 901, 964, 974, 1263, 1268, 1272, 1275, 1349, 1352, 1384, 1388], "q = (0, 1, 0)": [43, 43, 46, 46, 64, 64, 69, 69, 79, 79, 94, 94, 106, 106, 107, 107, 145, 145, 249, 249, 281, 281, 286, 286, 521, 521, 524, 524, 539, 539, 592, 592, 857, 857, 877, 877, 911, 911, 930, 930, 1265, 1265, 1311, 1311, 1339, 1339, 1374, 1374], "q = (1, 0, 0) ≡ (0, 1, 1)": [44, 44, 46, 46, 66, 66, 67, 67, 77, 77, 88, 88, 105, 105, 121, 121, 140, 140, 250, 250, 281, 281, 285, 285, 515, 515, 524, 524, 544, 544, 592, 592, 858, 858, 872, 872, 912, 912, 930, 930, 1263, 1263, 1309, 1309, 1339, 1339, 1374, 1374]}, "dispersion_cm-1": {"(ζ, 0, 0)": {"ζ = 0": [-32, 0, 0, 0, 49, 58, 69, 73, 78, 78, 88, 108, 114, 118, 120, 121, 127, 129, 191, 209, 279, 280, 284, 287, 486, 496, 513, 524, 526, 543, 601, 614, 858, 874, 878, 897, 904, 928, 932, 984, 1274, 1276, 1288, 1299, 1328, 1364, 1372, 1380], "ζ = 1/2*": [30, 42, 59, 63, 65, 76, 84, 85, 88, 92, 99, 103, 110, 119, 123, 128, 186, 188, 252, 260, 266, 268, 346, 368, 456, 458, 469, 479, 528, 529, 566, 571, 872, 876, 886, 895, 896, 900, 961, 979, 1262, 1262, 1276, 1278, 1347, 1354, 1383, 1389], "ζ = 1": [44, 44, 46, 46, 66, 66, 67, 67, 77, 77, 88, 88, 105, 105, 121, 121, 140, 140, 250, 250, 281, 281, 285, 285, 515, 515, 524, 524, 544, 544, 592, 592, 858, 858, 872, 872, 912, 912, 930, 930, 1263, 1263, 1309, 1309, 1339, 1339, 1374, 1374]}, "(0, ζ, 0)": {"ζ = 0": [-32, 0, 0, 0, 48, 49, 63, 69, 73, 78, 88, 92, 114, 120, 121, 127, 129, 158, 191, 209, 279, 280, 287, 289, 496, 513, 524, 524, 525, 543, 601, 614, 858, 858, 874, 897, 904, 913, 928, 932, 1274, 1288, 1299, 1317, 1325, 1328, 1372, 1380], "ζ = 1/2*": [-12, 26, 37, 52, 63, 64, 65, 66, 67, 81, 82, 95, 106, 111, 112, 116, 144, 154, 219, 231, 280, 281, 286, 288, 514, 515, 524, 524, 533, 535, 597, 604, 857, 858, 873, 893, 903, 913, 929, 932, 1269, 1279, 1297, 1316, 1332, 1337, 1372, 1378], "ζ = 1": [43, 43, 46, 46, 64, 64, 69, 69, 79, 79, 94, 94, 106, 106, 107, 107, 145, 145, 249, 249, 281, 281, 286, 286, 521, 521, 524, 524, 539, 539, 592, 592, 857, 857, 877, 877, 911, 911, 930, 930, 1265, 1265, 1311, 1311, 1339, 1339, 1374, 1374]}, "(0, 0, ζ)": {"ζ = 0": [-32, 0, 0, 0, 48, 49, 58, 69, 73, 78, 92, 114, 118, 120, 121, 127, 129, 132, 191, 209, 280, 282, 284, 287, 486, 496, 524, 524, 543, 556, 601, 614, 858, 858, 878, 895, 897, 904, 928, 932, 1276, 1288, 1299, 1307, 1325, 1328, 1372, 1380], "ζ = 1/2*": [-30, -13, 18, 31, 44, 51, 57, 69, 69, 74, 98, 113, 114, 118, 123, 127, 130, 132, 193, 206, 281, 282, 285, 287, 488, 495, 524, 524, 544, 554, 603, 612, 857, 858, 881, 894, 896, 902, 929, 932, 1278, 1286, 1300, 1306, 1325, 1327, 1374, 1379], "ζ = 1": [-23, -23, 33, 33, 54, 54, 55, 55, 70, 70, 106, 106, 114, 114, 126, 126, 131, 131, 199, 199, 281, 281, 286, 286, 492, 492, 524, 524, 549, 549, 608, 608, 857, 857, 888, 888, 899, 899, 930, 930, 1282, 1282, 1303, 1303, 1326, 1326, 1377, 1377]}}, "density_of_states": {"bin_width_cm-1": 100, "percent_of_modes": [22, 15, 10, 2, 5, 11, 0, 0, 9, 7, 0, 0, 8, 9], "percent_imaginary": 0.2}, "mean_frequency_cm-1": null, "zero_point_energy_meV_per_atom": null, "vibrational_entropy_J_per_K_mol_atoms": null, "isochoric_heat_capacity_J_per_K_mol_atoms": null}, "structure": {"origin_choice": 2, "cell": {"a": 4.635, "b": 10.994, "c": 20.006}, "sites": [["K", "16g", 0.125, 0.125, 0.2986], ["Li", "8a", 0.125, 0.125, 0.125], ["Cu", "8b", 0.125, 0.125, 0.625], ["H", "32h", 0.0949, 0.2885, 0.8307]], "relaxed_in": "r²SCAN", "starting_structure": "a calculated one from the Alexandria database"}, "ground_state": {"method": "r²SCAN", "program": "our DFT code", "energy_above_hull_meV_per_atom": 16, "magnetic_order": "none"}, "notes_on_the_results": {"notes": ["There are imaginary modes at 2 of the 5 wavevectors that were calculated. The lowest calculated mode is 32i cm⁻¹ at Γ. It has 50% of its kinetic energy on K and 42% on Cu, and moves the atoms mostly along a. So the crystal would distort at 0 K, unless zero-point motion prevents it. Heat can make such a structure stable, which harmonic phonons can't show.", "The optical frequencies at Γ are without the shift of the longitudinal modes, which takes none above the highest.", "The sums over the modes don't count as values, since they need every mode to be real. With every imaginary mode, which is 0.2% of all, taken as a real one of the same size, the sums over the zone give a mean frequency of 527 cm⁻¹, a zero-point energy of 98.0 meV per atom, and at 298 K an entropy of 22.1 and a heat capacity of 15.7 J/(K·mol of atoms). The lowest gap in the spectrum runs from 370 to 454 cm⁻¹."]}, "run_times": {"this_property": ["Our DFT code, r²SCAN single point (16 atoms, 96 k-points): 26 s on 4 vCPUs (Intel Xeon).", "Our DFT code, r²SCAN single point, 59 runs: from 9 s (32 atoms, 48 k-points) to 36 s (16 atoms, 96 k-points) on 16 vCPUs, summing to 18 min.", "Our DFT code, r²SCAN DFPT permittivity and Born charges with their ground state (16 atoms, 81 k-points, further k-points of its own for the field's response): 19 s on 16 vCPUs (Intel Xeon).", "phonopy, phonon spectrum and thermal properties from given force constants (16 atoms): 5 s on 4 vCPUs (AMD EPYC).", "phonopy, phonon density of states from given force constants (16 atoms): 3 s on 4 vCPUs (AMD EPYC).", "phonopy, phonon dispersion from given force constants (16 atoms): 1 s on 4 vCPUs (AMD EPYC).", "Together these used 5.1 vCPU-hours."]}}